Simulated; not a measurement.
{"property": "core-level binding energies and their shifts (XPS)", "surface": "amorphous SiO₂ with 4.1 Si–CH₃ per nm²", "species": "Cl (chlorine atom), after a reaction on the surface. It is bonded to 1 Si of the surface. CH3 came loose from the slab. Within the slab 1 Si–C bond opened.", "structure_from": "r²SCAN+rVV10 in our DFT code relaxed it, after a search with a learned potential. That search was for the whole adsorbate and met this product on the way, so other products may lie lower, and the barrier to it wasn't calculated. In that functional it lies at -1.25 eV from the clean slab and the free adsorbate.", "series": ["Core levels of the products of the adsorption of single atoms on amorphous SiO₂ with 4.1 Si–CH₃ per nm², changing the element", "Core levels of the products of the adsorption of Cl on the metals, nitrides and oxides that meet in selective deposition, changing the surface", "Core levels of the products of the adsorption of Cl on amorphous SiO₂, changing how the surface is ended"], "slab": "The slab was cut from a glass that the learned potential PET-MAD-S 1.6 quenched from the melt, and that r²SCAN+rVV10 relaxed to zero stress. Its lower part is held, and the cut bonds there are capped with H or OH. That potential chose which silanols to condense, and annealed the top, and r²SCAN+rVV10 then chose among several forms. CH₃ took the place of every silanol's OH, and one Si bears two. Here its cell has 54 O, 29 Si, 24 H, 6 C and Cl in all, on 1.45 nm², which makes 0.69 of the added species per nm². This is one patch of 1.5 nm² of one glass, whose sites differ from each other and from other patches'. It has strained small rings, and hollows about 5 Å deep. Its CH₃ are crowded, so taking one off can also release strain.", "definition": "A binding energy is the energy that takes one electron out of that atom's core shell, with the other electrons relaxed and the nuclei held, as in the main line of an X-ray photoelectron spectrum (XPS). It counts from the clean face's vacuum level, with the substrate's own lines held where they are on the clean face, as spectra are aligned in practice. A measured spectrum counts from the sample's Fermi level, and so lies several eV lower, so it's the distances between the lines here, the substrate's included, that compare with one. A shift is this line less the other, so that a positive one is a higher binding energy. Its initial-state part is the change in the depth of the shell's Kohn–Sham level without a hole, and its final-state part is the rest, which is negative where the hole is better screened. Satellites, multiplets and vibrations are left out.", "method": "Plane-wave PAW DFT in VASP 6.6.1, in r²SCAN, HSE06 and PBEsol, all on that one structure, with a cutoff of 450 eV, real-space projectors, Gaussian smearing of 0.05 eV, the Γ point, and the Coulomb kernel cut off across the vacuum. The PAW files are O, Si_GW, H, C and Cl_GW. Each energy is the difference of two self-consistent total energies, with and without the hole (ΔSCF). The hole is spherical and has no spin, and the rest of the core is frozen. The runs are spin-polarised, with the total moment held at 1 μB. The electron leaves the slab. Our own classical correction turns the thin slab, with a hole in every cell, into a thick solid with one hole. It treats the hole as a charge in a layered dielectric (after Komsa and Pasquarello, Phys. Rev. Lett. 110, 095505, 2013), whose permittivity is the slab's own answer to a field in r²SCAN. With a hole the bands' fillings are held, with few or no empty bands, so VASP's warnings of too few bands and of their order are expected. The energy is minimised until a step gains under 3 meV, or for at most 21 steps (twice, if those still gain over 30), in PBEsol from the ground state's orbitals, and then in each other functional from the last one's. That aims at the state which grows out of the ground state, though where the hole pulls an empty level down, electrons can drift into it. Charges are Bader's, from critic2, and count the hole's own. They're only a rough guide to a shift, since a hole makes its atom's basin swell, and the border between two atoms of one element moves easily. So a species' gain of Bader electrons overstates what the hole draws from the slab, most of all where its atom is bonded to the surface. A bond here is a distance within about 0.4 Å of the sum of two covalent radii.", "scale": "The calculation gives only differences, so each functional is made to match one measured line of each element, which no shift depends on: Cl 2p3/2 at 207.39 eV in HCl gas (as given by Beach, 1985); Si 2p3/2 at 107.1 eV in SiH4 gas (our estimate from the 107.3 eV that Ozaki et al., 2016 give for Si 2p, which we take for the doublet's centre); C 1s at 290.84 eV in CH4 gas (as given by Wang and Chong, 2025); O 1s at 539.9 eV in H2O gas (as given by Ozaki et al., 2016).", "known_errors": "Our lab check was on OH, water and small molecules on oxides, half of them on TiO₂. r²SCAN missed 14 measured shifts between two lines of one element in one sample by 0.30 eV on average, or 11% of their mean size (HSE06 by 0.31 eV and PBEsol by 0.29 eV), and by 1.1 at most, and had the right sign in 14 of the 14 of 0.2 eV or more. It missed 4 distances between lines of unlike elements by 0.34 eV on average, or 0.16% (HSE06 by 0.26 eV and PBEsol by 0.53 eV), and by 0.5 at most. That met our own marks. It had no case like this one, with such a species on this sort of substrate, so these values' errors may be larger. On the molecules by which we chose the PAW files, r²SCAN's shifts differed on average from those of all-electron PySCF, whose whole core relaxes, by 0.09 eV for Cl (3%; 7 molecules; 0.03 eV in the final-state part alone), 0.18 eV for Si (7%; 6 molecules; 0.11 eV in the final-state part alone), 0.05 eV for C (1%; 10 molecules; 0.03 eV in the final-state part alone) and 0.03 eV for O (2%; 8 molecules; 0.05 eV in the final-state part alone). In tests on a few insulators and semiconductors, a line moved by 0.03 eV on average and 0.16 at most with the holes twice as far apart, at the same coverage (21 holes, in PBEsol); by 0.03 eV on average and 0.10 at most with a thicker slab (9 holes, in PBEsol); by 0.01 eV on average and 0.08 at most with a finer k-mesh (15 holes, in PBEsol); by 0.03 eV on average and 0.13 at most with a cutoff of 600 eV and exact projectors (9 holes, in r²SCAN). Between our thin slabs of one compound, the distance of the substrate's own lines from each other varies by up to about 0.4 eV (0.7 in SrTiO₃). No shift of a surface species from a free molecule was checked against measurements, and such a one also has the error of the face's vacuum level. The lines are for this coverage, and include the field of the species in the other cells. In three PBEsol tests outside metals, a quarter of the coverage moved a line by 0.14 to 0.37 eV, or 14 to 27% of the species' change to the vacuum level. A line also depends on its structure: bonds 0.02 Å shorter moved one molecule's Hf 4f by 0.22 eV.", "substrate": {"about": "Its own lines are of a hole on one atom near the clean slab's middle, which is only 5 Å under its outermost atoms, moved by their initial-state shifts to the mean of that element's atoms there.", "binding_energy_eV": {"Si 2p3/2": {"r²SCAN": 108.09, "HSE06": 108.1, "PBEsol": 107.83}, "O 1s": {"r²SCAN": 537.34, "HSE06": 537.28, "PBEsol": 537.31}}, "standard_deviation_of_those_atoms'_levels_in_r²SCAN_eV": {"Si": 0.22, "O": 0.18}, "electronic_permittivity_in_the_slab's_middle_in_r²SCAN": 2.3, "change_of_the_vacuum_level_from_the_clean_face's_in_r²SCAN_eV": 0.19}, "lines": [{"line": "Cl 2p3/2", "atom": "Cl1", "which_is": "Cl, bonded to Si of the surface", "atoms_like_it_with_itself": 1, "bond_lengths_ang": {"surface Si": [2.05]}, "height_over_the_clean_face's_outermost_heavy_atom_ang": -0.6, "binding_energy_eV": {"r²SCAN": 204.97, "HSE06": 204.95, "PBEsol": 204.93}, "shifts": [{"from": "free HCl's Cl bonded to H", "eV": {"r²SCAN": -2.42, "HSE06": -2.44, "PBEsol": -2.46}, "initial-state_part_in_r²SCAN_eV": -0.62, "final-state_part_in_r²SCAN_eV": -1.8}], "in_r²SCAN": {"bader_charge_without_and_with_the_hole_e": [-0.76, 0.03], "species'_gain_of_bader_electrons_with_the_hole": 0.2, "correction_for_the_hole's_images_already_included_eV": 2.25}}, {"line": "Si 2p3/2", "atom": "Si2", "which_is": "surface Si bonded to 2 O and C, and to Cl of the species", "atoms_like_it_with_itself": 1, "bond_lengths_ang": {"O": [1.62, 1.63], "C": [1.83], "species Cl": [2.05]}, "height_over_the_clean_face's_outermost_heavy_atom_ang": -1.9, "binding_energy_eV": {"r²SCAN": 107.56, "HSE06": 107.59, "PBEsol": 107.36}, "shifts": [{"from": "the substrate's own line", "eV": {"r²SCAN": -0.53, "HSE06": -0.52, "PBEsol": -0.47}, "initial-state_part_in_r²SCAN_eV": -0.31, "final-state_part_in_r²SCAN_eV": -0.22}], "in_r²SCAN": {"bader_charge_without_and_with_the_hole_e": [3.05, 2.77], "correction_for_the_hole's_images_already_included_eV": 2.19}}, {"line": "C 1s", "atom": "C3", "which_is": "surface C bonded to 3 H", "atoms_like_it_with_itself": 1, "bond_lengths_ang": {"H": [1.08, 1.08, 1.08]}, "height_over_the_clean_face's_outermost_heavy_atom_ang": -1.3, "doubt": "The atom has a moment, so its measured line is split by the hole's spin, and this is only about the mean of those parts.", "binding_energy_eV": {"r²SCAN": 290.35, "HSE06": 290.36, "PBEsol": 290.24}, "in_r²SCAN": {"bader_charge_without_and_with_the_hole_e": [-0.15, -0.84], "moment_without_and_with_the_hole_muB": [0.49, 0.63], "correction_for_the_hole's_images_already_included_eV": 2.21}}], "agreement_of_the_functionals": {"shifts_whose_sign_they_agree_on": 2, "shifts_whose_sign_they_disagree_on": 0, "their_mean_span": "0.06 eV, or 4% of the shifts' mean size"}, "clean_face's_top_atoms'_binding_energies_in_r²SCAN_eV": ["C bonded to 3 H and Si, 0.7 Å deep: 289.31", "Si bonded to 3 O and C, 1.6 Å deep: 107.43", "Si bonded to 2 O and 2 C, 1.8 Å deep: 106.66", "Si bonded to 4 O, 2.1 Å deep: 108.08"], "structure": {"about": "In Å, with z along the outward normal. The atoms with lines are numbered, and the rest of the species and the slab's nearest atoms follow.", "cell_ang": [[12.048, 0.0, 0.0], [-0.184, 12.041, 0.0], [0.0, 0.0, 22.0]], "atoms": ["Cl1 0.00 0.00 0.00", "Si2 1.59 -0.32 -1.25", "C3 -3.35 -2.53 -0.67", "H -3.27 -3.44 -1.24", "H -3.69 -2.56 0.36", "H -3.08 -1.58 -1.11", "O 1.04 -0.17 -2.77", "O 2.72 0.79 -0.86", "C 2.43 -1.93 -1.07", "H 3.36 -1.88 -1.64", "H 1.85 -2.71 -1.53", "H 2.67 -2.19 -0.04", "H -0.90 -2.96 0.59", "Si 4.32 0.47 -0.83", "H 0.82 -2.70 0.87", "H 0.02 2.87 -0.95", "Si 0.67 0.93 -3.88", "O 4.71 0.01 -2.39", "O 6.68 -1.58 -3.17", "C 0.07 -3.45 0.62", "O 2.02 1.80 -4.12"]}, "run_times": ["the ground state of a slab in VASP, in PBEsol and then r²SCAN and then HSE06, with its answer to a field (114 atoms): 1,955 s on 16 vCPUs (Intel Xeon).", "a core hole of a slab in VASP, in PBEsol and then r²SCAN and then HSE06, 3 runs (114 atoms): 921 to 1,225 s each on 16 vCPUs (AMD EPYC)."]}